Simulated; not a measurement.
{"formula": "GdAl0.5Sc0.5O3", "space_group": "Pnma", "property": "random alloy", "of": {"alloy": "GdAl1-xScxO3", "x": 0.5}, "method": {"name": "r²SCAN on a special quasirandom cell of 80 atoms, at 0 K and without the entropy of mixing; the gap is HSE06's without spin–orbit coupling, from that cell's highest filled level to its lowest empty one", "program": "The DFT code, and icet 4.0 for the arrangement"}, "notes": ["The gap is that of one small arrangement, whose outermost levels may lie on a few atoms, so it can differ in a larger cell.", "r²SCAN can choose the wrong magnetic order for an end member, or give one to a crystal that really has none.", "The distances are means over each shared site's 6 nearest atoms.", "Our list of phases has no other structure of this formula, so none was compared."], "values": {"band_gap_eV": 6.34, "mixing_energy_meV_per_atom": 28.1, "interaction_parameter_eV_per_shared_site": 0.562, "formation_energy_eV_per_atom": -3.662, "net_spin_moment_μB_per_atom": 0.0, "mean_sizes_of_spin_moments_in_atomic_spheres_μB": {"Gd": 6.85}, "density_g_per_cm3": 6.98, "volume_Å3_per_atom": 11.48, "volume_above_vegards_law_percent": 0.6, "mean_nearest_neighbour_distances_Å": {"Al–O": 1.95, "Sc–O": 2.07}}, "structure": {"cell": {"a": 5.573, "b": 7.685, "c": 5.361}, "sites": [["Gd", "4c", 0.0566, 0.25, 0.4857], [{"Al": 0.5, "Sc": 0.5}, "4a", 0, 0, 0], ["O", "4c", 0.4662, 0.25, 0.6001], ["O", "8d", 0.2013, 0.5524, 0.7009]], "relaxed_in": "r²SCAN", "starting_structure": "one between the relaxed GdAlO3 and GdScO3, both begun in the structure of GdAlO3, which is a measured one from the Crystallography Open Database"}, "ground_state": {"method": "r²SCAN", "program": "dft", "energy_above_hull_meV_per_atom": 34}, "notes_on_the_results": {"notes": ["Among measured and predicted phases the hull is of Gd3Sc2Al3O12 (Ia-3d) and Gd3ScO6 (R-3), and lies 6 meV per atom below the end members in this structure, from which the mixing energy is taken.", "The cell's spins were started in the antiferromagnetic order that was found for GdAlO3. No other start was tried, so a lower state may exist, and a real alloy's spins may be disordered. The mixing energy is taken from each end member's own lowest state, which for GdScO3 is antiferromagnetic.", "The structure is the supercell's average, in GdAlO3's symmetry, and the atoms lie up to 0.18 Å from its sites. A learned potential took the relaxation's first steps, and DFT finished it.", "The formation energy is relative to ferromagnetic hcp Gd, fcc Al, hcp Sc (ferromagnetic in r²SCAN, unlike the real metal; the moments lower it by about 40 meV per atom) and O₂ molecules."], "on_the_method": {"known_error": "In our tests on 19 crystals other than halides to which it gave over 6 eV, HSE06 missed the measured gap, mostly an edge of absorption, by 0.65 eV on average, and was usually too narrow."}}, "run_times": {"this_property": ["r²SCAN single point, 23 runs (20 atoms, spin-polarised): from 13 s (54 k-points, light settings) to 69 s (200 k-points) on 4 vCPUs, summing to 9.2 min.", "r²SCAN single point, 22 runs (spin-polarised): from 7 s (40 atoms, 3×3×3 k-mesh, light settings) to 4.6 min (80 atoms, 48 k-points) on 16 vCPUs (AMD EPYC), summing to 10 min.", "r²SCAN relaxation, 4 runs (spin-polarised): from 8 s (20 atoms, 54 k-points, 6 steps) to 4.7 min (80 atoms, 3×3×3 k-mesh, 5 steps) on 16 vCPUs (AMD EPYC), summing to 5.3 min.", "r²SCAN single point with band energies, 5 runs (spin-polarised): from 27 s (20 atoms, 150 k-points, bands at 4 k-points) to 9.2 min (80 atoms, 48 k-points, bands at 37 k-points) on 16 vCPUs (AMD EPYC), summing to 17 min.", "r²SCAN single point with band energies, 2 runs (20 atoms, 200 k-points, spin-polarised): 1.7 min (bands at 22 k-points) and 2.5 min (bands at 18 k-points) on 4 vCPUs (Intel Xeon Platinum 8488C).", "The learned potential PET-OMat, first guess at the structure, which DFT may not use (20 atoms): 7 s on 4 vCPUs (Intel Xeon).", "The learned potential PET-OMat, relaxations of the shaken end members, with the choice of their supercell (80 atoms): 28 s on 4 vCPUs (Intel Xeon).", "icet and the learned potential PET-OMat, search for a special quasirandom structure, and its relaxation to start DFT from (80 atoms): 33 s on 4 vCPUs (Intel Xeon).", "HSE06 single point (80 atoms, 8 k-points, spin-polarised): 2.9 min on 32 vCPUs (AMD EPYC).", "Together these used 11 vCPU-hours.", "Its runs, timed or not, include those on its pure end members."]}}